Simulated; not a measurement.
{"formula": "RbK2Te3", "space_group": "Cmcm", "property": "orbital make-up of the electronic states", "method": {"name": "r²SCAN+rVV10, with Löwdin's projections of the states", "program": "our DFT code", "known_error": "In our tests on 61 crystals, our DFT code and VASP agreed within 0.05 eV on a centre and 1 point on a share nine times in ten, but another choice of orbitals often changes a share by 10 to 60% of itself, and typically moves a centre by 0.1 eV, or by 0.3 for an early metal's d and 0.7 for a metal's p."}, "notes": ["Our DFT code projects the states on free atoms' orbitals, made orthogonal by Löwdin's method, and our own script averages over energy, so counts and shares are approximate.", "A shell's centre is the mean energy of the middle 80% of its filled states, over all its element's atoms, and its marks are the means around their 10% and 90% points. Its count includes its share of the bonds, so a formally empty shell has one too.", "Energies are from the Fermi level, and states are counted down to −17 eV. A shell may have gaps between its marks, so its centre is a mean and needn't be a level. Weight in a distant band can pull a mark far out, and the centre too.", "Densities of states are of both spins, and are converged to about 5%, except beside narrow peaks and in dips. Those at the Fermi level are averaged over about 0.1 eV, so beside a steep edge they take in its tail.", "The empty d shells of Rb and K aren't projected on, though those of Ca, Sr and Ba are. So the other atoms' figures take in part of that weight, and can read up to about a fifth higher than they would beside one of those three.", "The rest of the states lies in shells that aren't named, such as most elements' outer s, or in no orbital, as between the atoms. Most metals' empty p shells aren't projected on, so their neighbours' counts and shares take in part of that weight.", "These states are calculated without spin–orbit coupling, which would split Rb 4p and Te 5p."], "caution": "Some of these results are doubtful; see the notes after them.", "structure": {"cell": {"a": 17.669, "b": 9.615, "c": 6.1}, "sites": [["Rb", "4c", 0, 0.1684, 0.25], ["K", "8g", 0.1793, 0.6725, 0.25], ["Te", "4c", 0, 0.5414, 0.25], ["Te", "8e", 0.1679, 0, 0]], "relaxed_in": "r²SCAN+rVV10", "starting_structure": "a calculated one from the Alexandria database"}, "values": {"filled_shells": {"Rb 4p": {"electrons_per_atom": 6.0, "centre_eV": -11.53, "lower_mark_eV": -11.7, "upper_mark_eV": -11.1}, "K 3p": {"electrons_per_atom": 6.0, "centre_eV": -14.22, "lower_mark_eV": -14.3, "upper_mark_eV": -14.2}, "Te 5s": {"electrons_per_atom": 1.9, "centre_eV": -10.29, "lower_mark_eV": -11.6, "upper_mark_eV": -8.3}, "Te 5p": {"electrons_per_atom": 4.8, "centre_eV": -1.69, "lower_mark_eV": -3.7, "upper_mark_eV": -0.4}}, "states_at_the_fermi_level_per_eV_per_atom": 0.28, "mean_states_per_eV_per_atom_in_ranges_from_the_fermi_level": {"−1.5 to 0 eV": 0.7, "−0.3 to 0 eV": 0.52, "0 to 0.3 eV": 0.15, "0 to 1.5 eV": 0.11}, "shares_at_the_fermi_level_percent": {"Te 5p": 96, "Te 5s": 1, "the rest": 3}, "states_at_the_fermi_level_per_eV_per_atom_of_its_element": {"Te 5s": 0.005, "Te 5p": 0.53}}, "ground_state": {"method": "r²SCAN+rVV10", "program": "our DFT code", "energy_above_hull_meV_per_atom": 77, "magnetic_order": "none"}, "notes_on_the_results": {"notes": ["Averaged over about 0.1 eV, the curve that gives the ranges' means has 0.037 at its own Fermi level, so the figures at the Fermi level depend much on how the states are smeared and sampled.", "Within 1.5 eV of the Fermi level the density of states, per eV and atom and averaged over about 0.1 eV, is highest (1.09) at −0.90 eV. It stays above half of that from −2.68 to −0.12 eV, which reaches beyond those 1.5 eV. Unaveraged, it is under 0.002, as in a gap or a very light band, from about −0.07 to +0.18 eV."]}, "run_times": {"this_property": ["Our DFT code, r²SCAN+rVV10 single point with density of states (12 atoms, 150 k-points, 704-point k-mesh for the density of states): 86 s on 16 vCPUs (Intel Xeon)."]}}